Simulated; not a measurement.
{"formula": "TlAg6O8(NO3)", "space_group": "Fmm2", "property": "electric field gradients and quadrupole couplings", "method": {"name": "r²SCAN", "program": "dft", "known_error": "In our tests on 74 crystals, 83 quadrupole couplings of various elements lay typically 10% from the measured ones, and within 25% four times in five, though small ones can be far off."}, "notes": ["The gradients are for atoms at rest. Vzz is the tensor's principal value of largest size. A coupling is the size of eQVzz/h, for the isotope's tabulated quadrupole moment Q (Stone, IAEA, INDC(NDS)-0833, 2021). A site's number counts its element's sites in the structure's order.", "Spin–orbit coupling is left out, which can move the gradients at and beside Tl. In our tests it moved some heavy elements' by next to nothing, and Bi's in Bi₂Se₃ by over half.", "We haven't compared a gradient at Tl with measurement, so the known error doesn't cover it."], "caution": "Some of these results are doubtful; see the notes after them.", "values": {"sites": {"Tl": {"Vzz_1e21_V_per_m2": -0.69, "asymmetry": 0.14}, "Ag1": {"Vzz_1e21_V_per_m2": 2.36, "asymmetry": 0.72}, "Ag2": {"Vzz_1e21_V_per_m2": 2.93, "asymmetry": 0.44}, "Ag3": {"Vzz_1e21_V_per_m2": 3.42, "asymmetry": 0.56}, "N": {"Vzz_1e21_V_per_m2": -0.98, "asymmetry": 0.15, "Vzz_axis": "along a", "isotope": "14N", "quadrupole_coupling_size_MHz": 0.482, "highest_NQR_line_MHz": 0.38}, "O1": {"Vzz_1e21_V_per_m2": 21.0, "asymmetry": 0.87, "isotope": "17O", "quadrupole_coupling_size_MHz": 13.0, "highest_NQR_line_MHz": 3.52}, "O2": {"Vzz_1e21_V_per_m2": 21.2, "asymmetry": 0.92, "isotope": "17O", "quadrupole_coupling_size_MHz": 13.1, "highest_NQR_line_MHz": 3.51}, "O3": {"Vzz_1e21_V_per_m2": -7.96, "asymmetry": 0.29, "isotope": "17O", "quadrupole_coupling_size_MHz": 4.93, "highest_NQR_line_MHz": 1.46}, "O4": {"Vzz_1e21_V_per_m2": -7.71, "asymmetry": 0.21, "isotope": "17O", "quadrupole_coupling_size_MHz": 4.77, "highest_NQR_line_MHz": 1.42}}}, "structure": {"cell": {"a": 9.685, "b": 10.059, "c": 10.141}, "sites": [["Tl", "4a", 0, 0, 0.0001], ["Ag", "8b", 0.25, 0.25, 0.0019], ["Ag", "8c", 0, 0.2465, 0.7476], ["Ag", "8d", 0.2467, 0, 0.2537], ["N", "4a", 0, 0, 0.5201], ["O", "4a", 0, 0, 0.644], ["O", "8c", 0, 0.1082, 0.4596], ["O", "16e", 0.1434, 0.139, 0.1399], ["O", "16e", 0.145, 0.1392, 0.8633]], "relaxed_in": "r²SCAN", "starting_structure": "a guess, made by putting other elements into another crystal's structure, and relaxing or resizing it with learned potentials"}, "ground_state": {"method": "r²SCAN", "program": "dft", "energy_above_hull_meV_per_atom": 0, "magnetic_order": "none"}, "notes_on_the_results": {"notes": ["By Löwdin's projections, N's p orbital along the axis of Vzz holds 1.17 electrons, and the two across it 0.98 each on average. These counts move charge from anions to cations, so they compare only between sites with like neighbours, and to about 0.03 electron. In our tests an imbalance of under 0.2 electron followed the gradient poorly.", "At Tl, Ag1, Ag2, Ag3, O1, O2, O3 and O4, a coarser mesh of k-points may change the gradient by up to a quarter, or by 0.04 × 10²¹ V/m² where it is small.", "Where the asymmetry is near 1, Vzz's sign and axis say little.", "The remaining notes are on the crystal's structure and ground state.", "By the formula's charges, there are holes on its Ag or its anions, which r²SCAN may spread too far. So the real crystal may have moments or a gap, as most other salts with such holes do in our calculations."]}, "run_times": {"this_property": ["r²SCAN single point with electric field gradients, 2 runs (19 atoms): 22 s (7×7×7 k-mesh) and 44 s (9×9×9 k-mesh) on 16 vCPUs (Intel Xeon).", "r²SCAN single point (19 atoms, 7×7×7 k-mesh): 40 s on 16 vCPUs (Intel Xeon).", "Together these used 28 vCPU-minutes."]}}